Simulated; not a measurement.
{"formula": "Sr2Zn3", "space_group": "Cmcm", "property": "orbital make-up of the electronic states", "method": {"name": "r²SCAN, with Löwdin's projections of the states", "program": "our DFT code", "known_error": "In our tests on 61 crystals, our DFT code and VASP agreed within 0.05 eV on a centre and 1 point on a share nine times in ten, but another choice of orbitals often changes a share by 10 to 60% of itself, and typically moves a centre by 0.1 eV, or by 0.3 for an early metal's d and 0.7 for a metal's p."}, "notes": ["Our DFT code projects the states on free atoms' orbitals, made orthogonal by Löwdin's method, and our own script averages over energy, so counts and shares are approximate.", "A shell's centre is the mean energy of the middle 80% of its filled states, over all its element's atoms, and its marks are the means around their 10% and 90% points. Its count includes its share of the bonds, so a formally empty shell has one too.", "In our tests against measurement (in arXiv:1505.05245 and arXiv:2007.11150), r²SCAN put the d states of Zn and Cd 1.6 to 3.2 eV too high.", "Energies are from the Fermi level, and states are counted down to −17 eV. A shell may have gaps between its marks, so its centre is a mean and needn't be a level. Weight in a distant band can pull a mark far out, and the centre too.", "Densities of states are of both spins, and are converged to about 5%, except beside narrow peaks and in dips. Those at the Fermi level are averaged over about 0.1 eV, so beside a steep edge they take in its tail.", "The empty d shell of Sr is projected on for the shares, and not for the counts.", "The d shell of Sr is wide enough to take in part of the neighbours' states, so its weight at the Fermi level can be too high."], "caution": "Some of these results are doubtful; see the notes after them.", "structure": {"cell": {"a": 4.411, "b": 27.96, "c": 4.491}, "sites": [["Sr", "4c", 0, 0.0681, 0.25], ["Sr", "4c", 0, 0.7983, 0.25], ["Zn", "4c", 0, 0.3847, 0.25], ["Zn", "4c", 0, 0.4768, 0.25], ["Zn", "4c", 0, 0.6628, 0.25]], "relaxed_in": "r²SCAN", "starting_structure": "a calculated one from the Alexandria database"}, "values": {"filled_shells": {"Zn 3d": {"electrons_per_atom": 10.0, "centre_eV": -7.34, "lower_mark_eV": -7.7, "upper_mark_eV": -7.0}}, "states_at_the_fermi_level_per_eV_per_atom": 0.81, "mean_states_per_eV_per_atom_in_ranges_from_the_fermi_level": {"−1.5 to 0 eV": 0.51, "−0.3 to 0 eV": 0.73, "0 to 0.3 eV": 0.77, "0 to 1.5 eV": 0.73}, "shares_at_the_fermi_level_percent": {"Sr 4d": 52, "the rest": 48}, "states_at_the_fermi_level_per_eV_per_atom_of_its_element": {"Sr 4d": 1.05, "Zn 3d": 0.006}}, "ground_state": {"method": "r²SCAN", "program": "our DFT code", "energy_above_hull_meV_per_atom": 2, "magnetic_order": "none"}, "notes_on_the_results": {"notes": ["Within 1.5 eV of the Fermi level the density of states, per eV and atom and averaged over about 0.1 eV, is highest (0.89) at +1.05 eV. Within 1.5 eV of the Fermi level it is lowest (0.32) at −1.40 eV.", "The rest of the states lies in shells that aren't named, such as most elements' outer s, or in no orbital, as between the atoms. At the Fermi level it is so large that the named shells are a poor description. Most metals' empty p shells aren't projected on, so their neighbours' counts and shares take in part of that weight."]}, "run_times": {"this_property": ["Our DFT code, r²SCAN single point with density of states, 2 runs (10 atoms, 8×8×8 k-mesh, 15×15×15 k-mesh for the density of states): 57 to 62 s each on 16 vCPUs (AMD EPYC).", "Of these, the runs added for the analysis of the shells (methods run: r²SCAN) used 17 vCPU-minutes.", "Of these, the runs added for the analysis of the Fermi level (methods run: r²SCAN) used 15 vCPU-minutes.", "A calculation may also rest on runs that weren't added for it."]}}